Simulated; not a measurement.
{"formula": "RbOH", "space_group": "Cmc2_1", "property": "Seebeck coefficient against doping and temperature", "of": {"carriers": "holes"}, "method": {"name": "Boltzmann equation at a constant relaxation time, on HSE06's bands with spin–orbit coupling, as our own script fitted them to its levels and r²SCAN's", "program": "The DFT code and BoltzTraP2 26.3.1", "known_error": "In our only tests with gaps over 1 eV in r²SCAN, on three oxides and TiCoSb, whose gaps reach 2.2 eV, it fell short of all 14 measured coefficients, typically by a third."}, "notes": ["BoltzTraP2 interpolated the bands from 152 k-points that symmetry leaves distinct, and misses further points near the edges by about 1 meV.", "Each mass is that of one parabolic band with as many holes and the same conductivity or Seebeck coefficient.", "While one sign of carrier conducts, the coefficient depends on how the relaxation time changes with energy, and not on its length. The second set of values has scattering in proportion to the density of states, which in doped crystals missed measurements by more, nearly always falling short, and sometimes had the wrong sign.", "Doping only moves the Fermi level in the static crystal's bands, which is crude at 10²¹ per cm³. Phonon drag and polarons are left out, and whether the crystal can be so doped or so heated isn't calculated.", "The remaining notes are on the crystal's structure and ground state.", "The gap in r²SCAN is typically 20 to 30% too narrow, by our tests."], "caution": "Some of these results are doubtful; see the notes after them.", "values": {"net_doping_per_cm3": [1e+18, 1e+19, 1e+20, 1e+21], "seebeck_coefficient_microvolt_per_K": {"300 K": [669, 470, 273, 95], "600 K": [776, 578, 381, 202], "900 K": [856, 658, 460, 271]}, "seebeck_coefficient_with_scattering_by_density_of_states_microvolt_per_K": {"300 K": [636, 438, 243, 59], "600 K": [711, 512, 314, 121], "900 K": [771, 572, 374, 179]}, "seebeck_coefficient_by_axis_microvolt_per_K": {"a": {"300 K": [669, 471, 274, 92], "600 K": [768, 569, 372, 190], "900 K": [845, 647, 449, 260]}, "b": {"300 K": [641, 444, 251, 163], "600 K": [878, 680, 486, 317], "900 K": [945, 746, 548, 353]}, "c": {"300 K": [669, 471, 274, 98], "600 K": [783, 585, 389, 211], "900 K": [864, 666, 468, 279]}}, "conductivity_over_relaxation_time_1e18_per_ohm_m_s": {"300 K": [0.01, 0.1, 0.99, 8.5], "600 K": [0.0071, 0.071, 0.7, 6.2], "900 K": [0.0048, 0.048, 0.47, 4.4]}, "conductivity_over_relaxation_time_by_axis_1e18_per_ohm_m_s": {"a": {"300 K": [0.017, 0.17, 1.7, 15], "600 K": [0.012, 0.12, 1.2, 10], "900 K": [0.0075, 0.075, 0.75, 6.9]}, "b": {"300 K": [0.00035, 0.0034, 0.032, 0.23], "600 K": [0.00034, 0.0034, 0.034, 0.35], "900 K": [0.00037, 0.0037, 0.037, 0.37]}, "c": {"300 K": [0.013, 0.13, 1.2, 11], "600 K": [0.0092, 0.092, 0.91, 8.1], "900 K": [0.0064, 0.064, 0.64, 6.0]}}, "fermi_level_below_the_valence_band_top_eV": {"300 K": [-0.14, -0.08, -0.02, 0.07], "600 K": [-0.35, -0.23, -0.11, 0.03], "900 K": [-0.59, -0.42, -0.24, -0.05]}, "conductivity_mass_in_electron_masses": {"300 K": [2.8, 2.8, 2.8, 3.3], "600 K": [4.0, 4.0, 4.0, 4.6], "900 K": [5.9, 5.9, 5.9, 6.4]}, "seebeck_mass_in_electron_masses": {"300 K": [3.9, 3.9, 3.8, 3.4], "600 K": [4.5, 4.5, 4.5, 4.9], "900 K": [5.5, 5.5, 5.6, 5.8]}, "highest_power_factor_over_relaxation_time_1e10_W_per_m_K2_s": {"300 K": 9.6, "600 K": 25, "900 K": 32}, "doping_at_that_power_factor_per_cm3": {"300 K": 4e+20, "600 K": 1e+21, "900 K": 1e+21}, "seebeck_coefficient_at_that_power_factor_microvolt_per_K": {"300 K": 169, "600 K": 202, "900 K": 271}, "gap_of_these_bands_eV": 5.32}, "structure": {"cell": {"a": 4.121, "b": 10.845, "c": 4.217}, "sites": [["Rb", "4a", 0, 0.1381, 0], ["O", "4a", 0, 0.3995, 0.0232], ["H", "4a", 0, 0.4656, 0.8678]], "relaxed_in": "r²SCAN", "starting_structure": "a calculated one from the Materials Project"}, "ground_state": {"method": "r²SCAN", "program": "dft", "energy_above_hull_meV_per_atom": 0, "magnetic_order": "none"}, "notes_on_the_results": {"notes": ["The bands are r²SCAN's, corrected by a fit to HSE06's own levels at 66 k-points. Near the edges the fit misses a point that is left out of it by about 1 meV, on average.", "The bands have a gap of 5.32 eV, against a gap of 4.33 eV in r²SCAN with spin–orbit coupling.", "Within 0.3 eV of their top, the valence bands have maxima at Γ (one valley), at Γ (one valley, 0.17 eV lower), at the zone-boundary point k = (0.5, 0.5, 0.5) (one valley, 0.21 eV lower) and at the zone-boundary point k = (0, 1, 0) (one valley, 0.29 eV lower). Here k is in the reciprocal axes of the conventional cell. Valleys with a barrier of under 15 meV between them count as one.", "The values without an axis are for grains of all orientations side by side. It can conduct under 5% as well along b as it does at best, so the coefficient there is of little use.", "The highest power factor is sought among the dopings of 10¹⁷ to 10²¹ per cm³ that give the coefficient the carriers' own sign, and leave the Fermi level within 0.5 eV of the gap. At 600 and 900 K it is still rising at one of those limits."]}, "run_times": {"this_property": ["r²SCAN+SOC single point with band energies, 2 runs (6 atoms, 120 k-points): 6 s (bands at 62 k-points) and 7 s (bands at 80 k-points) on 16 vCPUs (AMD EPYC).", "r²SCAN+SOC single point with band energies, 3 runs (6 atoms, 120 k-points): from 8 s (bands at 11 k-points) to 11 s (bands at 18 k-points) on 4 vCPUs, summing to 30 s.", "Gaussian-process model of a hybrid's correction to the bands, 3 runs: 1 to 2 s each on 4 vCPUs (AMD EPYC), summing to 5 s.", "HSE06+SOC single point with band energies, 2 runs (6 atoms, 75 k-points, light settings): 28 s (bands at 20 k-points) and 32 s (bands at 28 k-points) on 16 vCPUs (AMD EPYC).", "BoltzTraP2, band interpolation and Boltzmann transport (6 atoms, 10 bands, 152 irreducible k-points): 9 s on 4 vCPUs (AMD EPYC).", "BoltzTraP2, band interpolation and search for valleys (6 atoms, 10 bands, 152 irreducible k-points): 5 s on 4 vCPUs (AMD EPYC).", "Together these used 23 vCPU-minutes."]}}